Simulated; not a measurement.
{"formula": "K2PdI4", "space_group": "I4/mmm", "property": "effective masses", "method": {"name": "r²SCAN+rVV10 without spin–orbit coupling or phonons, as the bare bands' conductivity masses, averaged over each edge's carriers at 300 K", "program": "The DFT code and BoltzTraP2 26.3.1", "known_error": "In our tests against HSE06 with spin–orbit coupling, r²SCAN's mean masses were 8% off for the electrons of 12 semiconductors and 13% off for the holes of nine, which were mostly too light."}, "notes": ["A carrier's mass is the harmonic mean over directions.", "The distance to the next band is the least at one k-point, among the states within 0.1 eV of the edge.", "Spin–orbit coupling on its heavy atoms can change the masses markedly.", "Coordinates of k are in the reciprocal axes of the conventional cell."], "caution": "Some of these results are doubtful; see the notes after them.", "structure": {"cell": {"a": 7.931, "c": 9.017}, "sites": [["K", "4d", 0, 0.5, 0.25], ["Pd", "2a", 0, 0, 0], ["I", "8h", 0.2352, 0.2352, 0]], "relaxed_in": "r²SCAN+rVV10", "starting_structure": "a calculated one from the Alexandria database"}, "values": {"electron_mass_mₑ": 0.65, "electron_masses_by_direction_mₑ": {"in the ab plane": 0.44, "along c": 50}, "electron_density_of_states_mass_mₑ": 2.0, "effective_density_of_conduction_states_at_300_K_per_cm3": 7.1e+19, "conduction_bottom_at": "zone-boundary point k = (0.5, 0.5, 0.5)", "distance_to_the_next_conduction_band_eV": 3.92, "hole_mass_mₑ": 0.78, "hole_masses_by_direction_mₑ": {"in the ab plane": 0.55, "along c": 4.6}, "hole_density_of_states_mass_mₑ": 1.1, "effective_density_of_valence_states_at_300_K_per_cm3": 2.8e+19, "valence_top_at": "Γ", "distance_to_the_next_valence_band_eV": 0.38}, "ground_state": {"method": "r²SCAN+rVV10", "program": "dft", "energy_above_hull_meV_per_atom": 37, "magnetic_order": "none"}, "notes_on_the_results": {"notes": ["With spin–orbit coupling the valence top is at the zone-boundary point k = (0, 0, 1), so the holes' masses may differ from these.", "The remaining notes are on the crystal's structure and ground state.", "In our tests on compounds of Rh, Ir, Pd, Pt or Au with oxygen or a halogen, so narrow a gap in r²SCAN+rVV10 was typically 45 to 65% narrower than HSE06's, which may itself be too wide."]}, "run_times": {"this_property": ["r²SCAN+rVV10 single point with band energies (7 atoms, 32 k-points, bands at 27 k-points): 5 s on 4 vCPUs (AMD EPYC).", "r²SCAN+rVV10 single point with band energies, 5 runs (7 atoms, 32 k-points): from 7 s (bands at 111 k-points) to 17 s (bands at 157 k-points) on 16 vCPUs (Intel Xeon), summing to 66 s.", "BoltzTraP2, band interpolation and Boltzmann transport (7 atoms, 4 bands, 505 irreducible k-points): 10 s on 4 vCPUs (AMD EPYC).", "Together these used 19 vCPU-minutes."]}}